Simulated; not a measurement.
{"material": "amorphous Hf₅₈Ta₃₁Nb₁₁ oxide", "family": "amorphous high-κ oxides", "design": {"base": "Hf", "second": "Ta", "second_percent": 31, "third": "Nb", "third_percent": 11, "fourth": null, "fourth_percent": 0, "nitrogen": 0}, "nominal_atomic_percent": {"Hf": 18.07, "Nb": 3.43, "O": 68.85, "Ta": 9.66}, "method": "The learned potential PET-MAD-S 1.6 cooled 6 melts of about 100 atoms (starting temperature 4400 to 4500 K) at 97 to 99 K/ps, with its pressure corrected to DFT's, to 45% of their starting temperature, and then to 300 K in a few ps. r²SCAN+rVV10 then relaxed each glass's atoms and volume at 0 K. Springs kept the hot anions from pairing. So fast a quench leaves more disorder than a real glass has, and the composition may really crystallise or unmix. VASP then calculated the cells in r²SCAN+rVV10 at one k-point, without spin. A cell counts as relaxed if no force is over 0.15 eV/Å. A learned potential proposes how the ions follow a strain or a field, and directions in which it slides are pinned. That can leave one cell's modulus a fifth too high. The moduli are Voigt's averages, an upper bound. Neighbours are counted within 1.32 times the cation's usual distance to its three nearest anions, and their means are over the cations. The mean bond length averages each kind of bond's median. The formation energy is from the elements' crystals and molecules, whose runs had their own cutoff and k-meshes, with no correction. The electrons' responses are plain r²SCAN's. The spectrum is of independent electrons on a finer mesh, with the empty bands raised by HSE06's shift. Tauc's line is fitted where α is 30,000 to 200,000 per cm, and no gap is given where it ends well below the cells' lowest transitions. The index is at 633 nm, from ε∞ in a finite field, with that spectrum's dispersion.", "check_against_measurements": {"summary": "Against measurements on dense films and bulk glasses of oxides and oxynitrides, this method's mean error, and its root-mean-square error in a change, were: density 1% low and 5% (45 cases); Young's modulus 18% low and 21% (29 cases); index 1% high and 3% (34 cases); dielectric constant κ 3% low and 37% (76 cases); Tauc gap 13% low and 23% (31 cases, and 1 with no value). Over amorphous materials of all sorts, they were 1% high and 2% for 50 bond lengths, and 1% high and 13% for 53 coordination numbers. No formation energy or thermal conductivity was compared.", "properties": {"density": {"bar": "met", "least_change_taken_as_resolved": "12%"}, "Young's modulus": {"bar": "missed, with an error in a change of 21% (23% among films), against a bar of 11% and 64% for predicting no change", "least_change_taken_as_resolved": "26%"}, "refractive index": {"bar": "missed, with an error in a change of 4.1% among films, against a bar of 3.5% and 19% for predicting no change", "least_change_taken_as_resolved": "7%"}, "dielectric constant κ": {"bar": "missed, with an error in a change of 37% (45% among films), against a bar of 15% and 90% for predicting no change", "least_change_taken_as_resolved": "57%"}, "Tauc gap": {"bar": "missed, with an error in a change of 23%, against a bar of 9% and 39% for predicting no change", "least_change_taken_as_resolved": "26%"}, "mean bond length": {"bar": "missed, with an error in a change of 2.7% among films, against a bar of 2% and 22% for predicting no change", "least_change_taken_as_resolved": "4%"}, "mean coordination number": {"bar": "missed, with an error in a change of 13% (15% among films), against a bar of 10% and 69% for predicting no change", "least_change_taken_as_resolved": "17%"}}}, "density_g_per_cm3": {"mean": 8.1, "standard_error": 0.09, "cells": 6}, "youngs_modulus_gpa": {"mean": 107.583, "standard_error": 5.67, "cells": 6}, "refractive_index": {"mean": 2.11, "standard_error": 0.019, "cells": 4}, "static_dielectric_constant": {"mean": 18.771, "standard_error": 0.976, "cells": 4}, "tauc_gap_ev": {"mean": 4.564, "standard_error": 0.177, "cells": 4}, "mean_coordination": {"mean": 6.027, "standard_error": 0.065, "cells": 6}, "mean_bond_length_angstrom": {"mean": 2.047, "standard_error": 0.004, "cells": 6}, "formation_energy_ev_per_atom": {"mean": -3.379, "standard_error": 0.004, "cells": 6}, "reuss_lower_bound_on_youngs_modulus_gpa": 93.77, "neighbours": {"Hf": {"O": {"number": 6.278, "median_distance_angstrom": 2.097}}, "Nb": {"O": {"number": 5.571, "median_distance_angstrom": 1.965}}, "O": {"Hf": {"number": 1.65, "median_distance_angstrom": 2.097}, "Nb": {"number": 0.285, "median_distance_angstrom": 1.965}, "Ta": {"number": 0.793, "median_distance_angstrom": 1.972}}, "Ta": {"O": {"number": 5.719, "median_distance_angstrom": 1.972}}}, "spectrum": {"note": "Near and below the gap it includes the defect states that so fast a quench leaves.", "photon_energy_ev": [3.6, 4.1, 4.6, 5.1, 5.6, 6.1, 6.6, 7.1, 7.6], "epsilon_2": [0.0, 0.0, 0.083, 0.405, 1.379, 2.634, 3.928, 4.696, 5.138]}, "notes_on_the_results": {"remarks": ["HSE06's highest filled and lowest empty levels at Γ, which may be a defect's, lie 4.32, 4.43, 4.41, 4.33 eV apart in the cells. It puts the six levels on each side of the gap 1.09 eV further apart, on average, than r²SCAN does.", "Tauc's line is fitted to the cells' mean r²SCAN spectrum of independent electrons, raised by that much, where α is 30,000 to 200,000 cm⁻¹. α first reaches 10,000 cm⁻¹ at 4.70 eV and 100,000 cm⁻¹ at 5.45 eV.", "The cells' own indices are 2.165, 2.102, 2.098, 2.075, and those cells' mean density is 8.204 g/cm³."]}, "run_times": ["melt and quench on the learned potential PET-MAD-S 1.6 (with VASP's single points, to correct its pressure), 6 runs (96 to 103 atoms): 7,027 to 13,210 s each on 4 vCPUs (AMD EPYC).", "r²SCAN+rVV10 relaxation in VASP, 6 runs (96 to 103 atoms): 538 to 1,290 s each on 16 vCPUs (AMD EPYC, Intel Xeon).", "r²SCAN response to a field in VASP, 4 runs (96 to 103 atoms): 1,152 to 2,852 s each on 16 vCPUs (AMD EPYC, Intel Xeon).", "r²SCAN+rVV10 force constants in VASP, 4 runs (96 to 103 atoms): 725 to 1,122 s each on 16 vCPUs (AMD EPYC).", "r²SCAN+rVV10 elastic constants in VASP, 6 runs (96 to 103 atoms): 979 to 1,627 s each on 16 vCPUs (AMD EPYC, Intel Xeon).", "HSE06 levels in VASP, 4 runs (96 to 103 atoms): 155 to 400 s each on 16 vCPUs (AMD EPYC, Intel Xeon).", "r²SCAN optical spectrum in VASP, 4 runs (96 to 103 atoms): 604 to 1,166 s each on 16 vCPUs (AMD EPYC, Intel Xeon)."]}